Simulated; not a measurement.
{"formula": "HgGa4Sb4Te", "space_group": "R3m", "property": "point defect", "of": {"defect": "C on Sb's site", "site": ["Sb", "3a", 0, 0, 0.8466]}, "method": {"name": "r²SCAN+rVV10 supercell at one k-point, searched from several starting structures in PBEsol, corrected for its size, and set against HSE06's band edges", "program": "VASP 6.6.1, with our DFT code for the band edges and the permittivity, and pydefect 0.10.1 for the correction", "known_error": "Twenty-four acceptors' levels were 0.26 eV from measured ones on average, and mostly too deep; formation energies were 0.5 eV off for Schottky and Frenkel pairs, nearly all in halides, and a like calculation of neutral oxygen vacancies was 0.8 eV off."}, "notes": ["Only the nearest neighbours are listed, so longer bonds may be left out.", "The remaining notes are on the crystal's structure and ground state.", "Without spin–orbit coupling, a narrow gap in r²SCAN+rVV10 of a compound of Sb, Te, Hg or Tl can be too wide as well as too narrow.", "With spin–orbit coupling a gap in r²SCAN+rVV10 is usually too narrow, so it needn't be nearer the real one than the gap without."], "caution": "Some of these results are doubtful; see the notes after them.", "structure": {"cell": {"a": 4.352, "c": 54.059}, "sites": [["Hg", "3a", 0, 0, 0], ["Ga", "3a", 0, 0, 0.196], ["Ga", "3a", 0, 0, 0.3993], ["Ga", "3a", 0, 0, 0.594], ["Ga", "3a", 0, 0, 0.7976], ["Sb", "3a", 0, 0, 0.0502], ["Sb", "3a", 0, 0, 0.245], ["Sb", "3a", 0, 0, 0.4483], ["Sb", "3a", 0, 0, 0.8466], ["Te", "3a", 0, 0, 0.6425]], "relaxed_in": "r²SCAN+rVV10", "starting_structure": "a calculated one, made by putting other elements into a structure from the Materials Project or the Crystallography Open Database and relaxing it with the learned potential PET-OMat"}, "values": {"host_band_gap_eV": 0.57, "stable_charges": [0, -1], "transition_levels": [{"charges": "0/-1", "above_valence_band_eV": 0.02, "below_conduction_band_eV": 0.55, "kind": "shallow acceptor"}], "formation_energy_with_fermi_level_at_valence_band_top_eV": {"0": 2.85, "-1": 2.87}, "formation_energy_with_fermi_level_in_mid_gap_eV": 2.58, "growth_for_these_energies": {"favours_the_defect": "most", "chemical_potentials_from_elements_at_0_K_eV": {"C": 0.0, "Sb": 0.0}, "in_equilibrium_with": ["the phases into which the crystal would decompose, in its place", "elemental C", "elemental Sb"]}}, "ground_state": {"method": "r²SCAN+rVV10", "program": "our DFT code", "energy_above_hull_meV_per_atom": 15, "magnetic_order": "none"}, "notes_on_the_results": {"notes": ["Charges from +1 to −1 were calculated, in a supercell of 70 atoms whose images lie 11.5 Å apart. There, at one mean-value k-point, away from Γ, VASP relaxed ten defect structures with PBEsol, and then, with r²SCAN+rVV10, the best at each charge that the defect held. A relaxation stops, often at its first step in the second functional, once it is predicted to gain under 4 meV more in the first or 8 meV in the second, and that gain is counted. One that runs out of steps may have up to 50 meV left. The size correction (after Kumagai and Oba) uses a static permittivity of 15.3 to 15.4 by axis, from our DFT code's perturbation theory with r²SCAN. That functional gives this crystal a direct gap of only 0.22 eV, so the permittivity is a rough one, from a coarse k-mesh that avoids the points of high symmetry. Of three sites it is on the one that is lowest at a charge of −1, by 0.03 and 0.29 eV in PBEsol. Its other charges were started only there, and on another site its levels may differ. Of the four sites that Sb has, only three were calculated.", "Aligned by the mean electrostatic potential, HSE06's valence-band top lies 0.16 eV below r²SCAN+rVV10's, and its conduction-band bottom 0.22 eV above r²SCAN+rVV10's, whose gap is 0.20 eV with the supercell's settings. Spin–orbit coupling is left out, and may narrow that gap by up to a few tenths of an eV. Unless it is said below, a deep level stays put while those edges move, so its depth changes by that edge's shift.", "The level (0/−1) is shallow: no deeper state of its hole was found by a search that began in PBEsol, and a hydrogen-like model with a calculated band mass of 0.36 free-electron masses binds it by roughly 0.021 eV.", "At a charge of −1, it has 4 Ga at 2.06 to 2.10 Å, where Sb had 4 Ga at 2.66 Å.", "These energies put the crystal 15 meV per atom above its competing phases of other formulas, which is within the functional's error, so it is taken as level with them, which narrows the chemical potentials' range or fixes them."]}, "run_times": {"this_property": ["Our DFT code, r²SCAN single point, 2 runs (10 atoms): 8 s (49 k-points) and 14 s (169 k-points) on 4 vCPUs (AMD EPYC).", "Our DFT code, r²SCAN single point with band energies, 3 runs (10 atoms, 100 k-points): from 12 s (bands at 3 k-points) to 18 s (bands at 55 k-points) on 4 vCPUs (AMD EPYC), summing to 47 s.", "Our DFT code, HSE06 single point with band energies, 2 runs (10 atoms, 64 k-points, bands at 3 k-points): 2.3 to 2.4 min each on 16 vCPUs (AMD EPYC).", "Our DFT code, r²SCAN single point with band energies (10 atoms, 100 k-points, bands at 4 k-points): 12 s on 4 vCPUs (Intel Xeon 6975P-C).", "Our DFT code, r²SCAN DFPT permittivity and Born charges with their ground state (10 atoms, 25 k-points): 5.8 min on 4 vCPUs (AMD EPYC 9R45).", "Our DFT code, r²SCAN DFPT Γ-point phonons with their ground state (10 atoms, 25 k-points): 52 min on 4 vCPUs (Intel Xeon 6975P-C).", "pydefect, finite-size charge corrections, 9 runs: 2 to 3 s each on 4 vCPUs (Intel Xeon), summing to 19 s.", "Its runs, timed or not, include those on the perfect crystal, and any on an element, but not those behind its hull of competing phases."]}}